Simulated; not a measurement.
{"formula": "GaCrTeO6", "space_group": "P4_2nm", "property": "surface energy and band edges", "of": {"face": "(1 0 1)", "terminations": ["O, with Cr at 0.09 Å beneath it as cut", "O, with Ga at 0.09 Å beneath it as cut"]}, "method": {"name": "r²SCAN+U (U = 1 eV on Cr) on a slab, with HSE06 for the band edges that are marked so", "program": "dft", "known_error": "Magnets with a gap are untested, and on ten faces of other crystals ionisation energies were on average 0.8 eV too low in r²SCAN and 0.4 eV off in HSE06, and up to 1.7 and 1.1 too low. No slab in those tests had a U."}, "notes": ["The slab was started in the crystal's magnetic order, and no other was tried at the face.", "The band edges are the crystal's own, and leave out the face's states in the gap, which either side may hold.", "The moments are sizes, for each element's outermost atoms, however deep those lie. Each is within a sphere whose radius is about 0.4 of its atom's shortest bond, so a change in that bond at the face changes the value by that alone.", "The slab's two sides differ, so its energy and stress are their means, and any pair of numbers is in the order of the terminations.", "With a U, the d or f electrons at a face may have several states, and no other was sought.", "The slab is bare and stoichiometric. A learned potential (PET-OMat) chose its cut and starting positions, from which r²SCAN+U relaxed it, with its middle held. A reconstruction may have been missed.", "The values leave out spin–orbit coupling.", "The remaining notes are on the crystal's structure and ground state.", "In our tests on oxides, the gap in r²SCAN with a U missed measured ones by 0.5 eV on average, and was about as often too wide as too narrow.", "r²SCAN+U can choose the wrong magnetic order, or give one to a crystal that really has none."], "structure": {"cell": {"a": 4.556, "c": 9.022}, "sites": [["Ga", "2a", 0, 0, 0], ["Cr", "2a", 0, 0, 0.331], ["Te", "2a", 0, 0, 0.6658], ["O", "4c", 0.1925, 0.1925, 0.829], ["O", "4c", 0.1932, 0.1932, 0.5026], ["O", "4c", 0.1992, 0.1992, 0.1644]], "relaxed_in": "r²SCAN+U (U = 1 eV on Cr)", "starting_structure": "a calculated one from the Alexandria database", "slab": {"atoms": 180, "thickness_A": 20.3, "surface_cell": {"a": 9.11, "b": 10.11, "gamma": 90.0}}}, "values": {"mean_surface_energy_J_per_m2": 1.51, "ionisation_energy_eV": [6.35, 6.89], "electron_affinity_eV": [4.09, 4.63], "ionisation_energy_hse06_eV": [7.3, 7.89], "electron_affinity_hse06_eV": [3.73, 4.32], "filled_surface_states_above_valence_top_eV": 0.46, "mean_tensile_surface_stress_averaged_over_directions_N_per_m": -0.5, "outer_atoms_move_out_from_slab_middle_A": [{"O": 0.0}, {"O": 0.04}], "moment_within_spheres_of_topmost_atoms_μB": [{"Cr": 2.29}, {"Cr": 2.37}], "their_moment_within_spheres_in_the_crystal_μB": [{"Cr": 2.43}, {"Cr": 2.43}]}, "ground_state": {"method": "r²SCAN+U", "program": "dft", "energy_above_hull_meV_per_atom": 0, "magnetic_order": "antiferromagnetic"}, "notes_on_the_results": {"notes": ["The cut breaks 8.7 Cr–O (1.98 Å) and 8.7 Ga–O (1.96 to 1.98 Å) bonds per nm², for the two new faces together."]}, "run_times": {"this_property": ["The learned potential PET-OMat, first guess at the structure, which DFT may not use (36 atoms): 9 s on 4 vCPUs (AMD EPYC).", "The learned potential PET-OMat, screening and relaxations of candidate slabs, 5 runs: from 10 s (at most 96 atoms) to 7.5 min (at most 200 atoms, 8 faces) on 16 vCPUs, summing to 13 min.", "r²SCAN+U relaxation in a fixed cell, 6 runs (spin-polarised, cell with vacuum): from 2.0 min (108 atoms, 4 k-points, 6 steps) to 22 min (216 atoms, 6 k-points, 8 steps) on 16 vCPUs (Intel Xeon), summing to 40 min.", "r²SCAN+U single point, 13 runs (spin-polarised): from 16 s (36 atoms, 36 k-points) to 33 min (216 atoms, 12 k-points, cell with vacuum) on 16 vCPUs (Intel Xeon), summing to 76 min.", "r²SCAN+U single point with band energies, 4 runs (spin-polarised): from 18 s (36 atoms, 45 k-points, bands at 1 k-point) to 37 min (216 atoms, 12 k-points, bands at 14 k-points, cell with vacuum) on 16 vCPUs (Intel Xeon), summing to 58 min.", "HSE06 single point with band energies (36 atoms, 45 k-points, bands at 3 k-points, spin-polarised): 2.6 min on 32 vCPUs (Intel Xeon).", "HSE06 single point, 3 runs (spin-polarised, cell with vacuum): from 6.3 min (72 atoms, 6 k-points) to 40 min (144 atoms, 4 k-points) on 16 vCPUs (Intel Xeon), summing to 58 min.", "Together these used 67 vCPU-hours.", "These runs were for 3 cuts of its faces together."]}}